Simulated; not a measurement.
{"formula": "Dy6FeSb2", "space_group": "P-62m", "property": "a calculation that gave no result", "of": {"calculation": "harmonic phonons", "settings": {"functional": "r2SCAN", "listed": true, "wide": true}}, "method": {"name": "harmonic phonons, for the crystal as relaxed in r²SCAN+rVV10", "program": "our DFT code"}, "notes": ["The remaining notes are on the crystal's structure and ground state.", "Dy is calculated as trivalent, with its 4f electrons held in the core, so their moment and levels are left out. Its PAW file is pslibrary's, regenerated with an added f projector that was set by agreement with VASP.", "r²SCAN puts the magnetic metals Cr, Fe and Co too low in energy beside many of their compounds, so one that has been made can seem unstable, most of all where that element is among its competing phases.", "The ground state's values with spin–orbit coupling are our DFT code's without it, plus the changes that VASP finds in r²SCAN, since our DFT code can't add it with our PAW files that hold 4f electrons in the core.", "r²SCAN+rVV10 can give a metal moments that are too large, or that the real one lacks, and can choose the wrong order."], "caution": "Some of these results are doubtful; see the notes after them.", "structure": {"cell": {"a": 8.176, "c": 4.123}, "sites": [["Dy", "3f", 0.4035, 0, 0], ["Dy", "3g", 0.7623, 0, 0.5], ["Fe", "1a", 0, 0, 0], ["Sb", "2d", "1/3", "2/3", 0.5]], "relaxed_in": "r²SCAN+rVV10", "starting_structure": "a measured one from the Crystallography Open Database"}, "ground_state": {"method": "r²SCAN+rVV10", "program": "our DFT code", "energy_above_hull_meV_per_atom": 20, "magnetic_order_without_4f_moments": "ferrimagnetic", "kind_of_order_is_decided_in_this_method": false}, "notes_on_the_results": {"notes": ["Those differ slightly, which adds to the error of any difference between the runs, and can by itself fail a check.", "The spectrum isn't settled, since shifts of the atoms by about 0.003 Å changed the energy or the moments by more than harmonic forces allow.", "The remaining notes are on the crystal's structure and ground state.", "The magnetic order is undecided, since the lowest states are too close to rank with confidence.", "Its lanthanide's own metal may have a lower magnetic order or stacking than we have counted, which could raise the energy above the hull slightly."]}, "run_times": {"this_calculation": ["Our DFT code, r²SCAN+rVV10 single point, 9 runs (spin-polarised): from 66 s (9 atoms, 432 k-points) to 84 min (36 atoms, 108 k-points) on 16 vCPUs, summing to 3.9 h.", "Our DFT code, r²SCAN+rVV10 single point, 11 runs (spin-polarised): from 6.0 min (9 atoms, 432 k-points) to 48 min (18 atoms, 216 k-points) on 16 vCPUs, summing to 4.0 h.", "Our DFT code, r²SCAN+rVV10 single point, 3 runs (18 atoms, spin-polarised): from 18 min (216 k-points) to 88 min (6×6×6 k-mesh) on 32 vCPUs (Intel Xeon), summing to 3.0 h.", "Our DFT code, r²SCAN+rVV10 single point, with its SCF unconverged, 10 runs (spin-polarised): from 25 min (18 atoms, 6×6×6 k-mesh) to 2.5 h (36 atoms, 108 k-points) on 16 vCPUs, summing to 16 h.", "Together these used 485 vCPU-hours."]}}